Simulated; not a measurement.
{"formula": "CaP", "space_group": "P-62m", "property": "point defect", "of": {"defect": "P vacancy", "site": ["P", "4h", "1/3", "2/3", 0.2007]}, "method": {"name": "r²SCAN supercell at one k-point, searched from several starting structures in PBEsol, corrected for its size, and set against HSE06's band edges", "program": "VASP 6.6.1, with our DFT code for the band edges and the permittivity, and pydefect 0.10.1 for the correction"}, "caution": "Some of these results are doubtful; see the notes after them.", "values": {"host_band_gap_eV": 1.0, "stable_charges": [1, 0], "further_charges_may_be_stable": true, "transition_levels": [{"charges": "+1/0", "above_valence_band_eV": null, "below_conduction_band_eV": null}], "formation_energy_with_fermi_level_at_valence_band_top_eV": {"+1": 0.29, "0": null}, "formation_energy_with_fermi_level_in_mid_gap_eV": 0.79, "growth_for_these_energies": {"favours_the_defect": "most", "chemical_potentials_from_elements_at_0_K_eV": {"P": -0.87}, "in_equilibrium_with": ["solid Ca₅P₄ (structure by analogy)"]}, "opposite_growth": {"chemical_potentials_from_elements_at_0_K_eV": {"P": -0.41}, "in_equilibrium_with": ["solid Ca₅P₈ from the Materials Project"], "adds_to_formation_energy_eV": 0.46}}, "structure": {"cell": {"a": 7.638, "c": 5.724}, "sites": [["Ca", "3f", 0.3083, 0, 0], ["Ca", "3g", 0.6428, 0, 0.5], ["P", "2e", 0, 0, 0.3042], ["P", "4h", "1/3", "2/3", 0.2007]], "relaxed_in": "r²SCAN", "starting_structure": "a calculated one from the Materials Project"}, "ground_state": {"method": "r²SCAN", "program": "our DFT code", "energy_above_hull_meV_per_atom": 0, "magnetic_order": "none"}, "notes_on_the_results": {"notes": ["Charges from +3 to −1 were calculated, in a supercell of 48 atoms whose images lie 9.5 Å apart. There, at one mean-value k-point, away from Γ, VASP relaxed eight defect structures with PBEsol, and then, with r²SCAN, the best at each charge that the defect held. A relaxation stops, often at its first step in the second functional, once it is predicted to gain under 4 meV more in the first or 8 meV in the second, and that gain is counted. One that runs out of steps may have up to 50 meV left. The size correction (after Kumagai and Oba) uses a static permittivity of 10.0 to 15.3 by axis. Of two sites it is on the one that is lowest at a charge of +1, by 0.09 eV in PBEsol. Its other charges were started only there, and on another site its levels may differ.", "Aligned by the mean electrostatic potential, HSE06's valence-band top lies 0.22 eV below r²SCAN's, and its conduction-band bottom 0.18 eV above r²SCAN's, whose gap is 0.61 eV with the supercell's settings. Unless it is said below, a deep level stays put while those edges move, so its depth changes by that edge's shift.", "The level (+1/0) isn't settled: at a charge of 0, the search for a trapped electron found only one that has at most a quarter of its orbital on any one atom, and whose depth this method can't give. Such a carrier can still be a small polaron that one atom shares with its neighbours. By r²SCAN or r²SCAN+rVV10, with the self-interaction taken out, most that we examined had over two thirds of their orbital on seven atoms. It isn't known whether the defect can turn negative.", "At a charge of +1, its nearest P (at first 2.30 Å away) moves by under 0.05 Å on average.", "These further numbers aren't settled. At a charge of 0 the search for a trapped electron found one that is bound by 0.56 eV, but only 19% of it lies on its leading atom.", "A separate search, for the crystal's doping limits, found this defect lower, with a formation energy at the valence-band top of 1.98 eV at a charge of −1, 2.74 eV at −2 and 3.25 eV at −3, though perhaps on another site. So a stable charge or a level may be missing or wrong here.", "These numbers aren't settled, and are only for information. With the Fermi level at the valence-band top, the formation energy came out at 1.26 eV or less at a charge of 0. A bound isn't a run's energy, but that of the next charge with a weakly bound carrier added.", "The remaining notes are on the crystal's structure and ground state.", "At its size, the gap in r²SCAN is typically 20 to 40% too narrow, by our tests, and can be under half the real one."], "on_the_method": {"known_error": "This sort of defect wasn't checked systematically, but donors' levels deeper than 0.1 eV were 0.4 eV from measured ones on average, and anion vacancies' 0.6 eV; formation energies were 0.5 eV off for Schottky and Frenkel pairs, nearly all in halides, and a like calculation of neutral oxygen vacancies was 0.8 eV off."}}, "run_times": {"this_property": ["Our DFT code, r²SCAN single point (12 atoms, 36 k-points): 12 s on 4 vCPUs (Intel Xeon).", "Our DFT code, HSE06 single point with band energies (12 atoms, 80 k-points, bands at 2 k-points): 78 s on 16 vCPUs (Intel Xeon).", "Our DFT code, r²SCAN single point with band energies (12 atoms, 80 k-points, bands at 4 k-points): 11 s on 4 vCPUs (Intel Xeon).", "Our DFT code, r²SCAN DFPT Γ-point phonons, permittivity and Born charges with their ground state (12 atoms, 96 k-points, 288-point k-mesh for the density and further k-points of its own for the field's response): 81 s on 16 vCPUs (AMD EPYC).", "pydefect, finite-size charge corrections, 18 runs: 2 to 6 s each on 4 vCPUs (AMD EPYC), summing to 64 s.", "Its runs, timed or not, include those on the perfect crystal, and any on an element, but not those behind its hull of competing phases."]}}